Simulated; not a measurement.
{"formula": "AgCu2TaS4", "space_group": "P-42m", "property": "band gap under pressure", "method": {"name": "r²SCAN, from cells of slightly less and more volume with the shape and atoms relaxed, at 0 K", "program": "dft", "known_error": "In our tests of r²SCAN on nine mostly stiff crystals without moments, the gap's dE/d ln V was on average 1.0 eV from the measured one and its dE/dP 7 meV per GPa, though a soft crystal's error per GPa can be many times that."}, "notes": ["The slopes leave out spin–orbit coupling, which can change them.", "The remaining notes are on the crystal's structure and ground state.", "r²SCAN puts Cu's and Ag's filled d levels too high, so such a compound's gap is typically 0.6 to 1.1 eV too narrow, and can close."], "caution": "Some of these results are doubtful; see the notes after them.", "structure": {"cell": {"a": 5.536, "c": 5.982}, "sites": [["Ag", "1a", 0, 0, 0], ["Cu", "2f", 0.5, 0, 0.5], ["Ta", "1c", 0, 0, 0.5], ["S", "4n", 0.2467, 0.2467, 0.287]], "relaxed_in": "r²SCAN", "starting_structure": "a calculated one, made by putting other elements into a structure from the Materials Project or the Crystallography Open Database and relaxing it with the learned potential PET-OMat"}, "values": {"gap_slope_with_pressure_meV_per_GPa": -20.1, "gap_slope_with_log_volume_eV": 0.7, "least_direct_gap_slope_with_log_volume_eV": 0.62, "hydrostatic_bulk_modulus_GPa": 34.6}, "ground_state": {"method": "r²SCAN", "program": "dft", "energy_above_hull_meV_per_atom": 0, "band_gap_eV": 2.01, "band_gap_with_spin_orbit_eV": 1.97, "magnetic_order": "none"}, "notes_on_the_results": {"notes": ["With 2% less and more volume (steps of 0.02 in ln V), and the shape and atoms relaxed, the pressure changes by +0.72 and −0.67 GPa, which is a bulk modulus of 34.6 GPa. Each 1% of volume changes a by 0.30% and c by 0.41%.", "The r²SCAN gap changes by −16 meV when squeezed and by +12 meV when stretched, so dE/d ln V is 0.70 eV and dE/dP is −20.1 meV per GPa.", "The least direct gap changes by −14 meV when squeezed and by +11 meV when stretched, so its dE/d ln V is 0.62 eV and its dE/dP is −18.0 meV per GPa.", "A slope of under 1 eV in the volume is within the method's error, so even its sign is unsure."]}, "run_times": {"this_property": ["r²SCAN relaxation in a fixed cell, 5 runs (8 atoms, 200 k-points): from 12 s (1 step) to 25 s (3 steps) on 4 vCPUs (AMD EPYC), summing to 93 s.", "r²SCAN single point with band energies, 3 runs (8 atoms, 48 k-points, bands at 30 k-points): 10 to 11 s each on 4 vCPUs (AMD EPYC), summing to 31 s.", "Together these used 8.3 vCPU-minutes."]}}